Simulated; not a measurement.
{"formula": "Y2VCo16", "space_group": "R3m", "property": "electric field gradients and quadrupole couplings", "method": {"name": "r²SCAN", "program": "dft", "known_error": "In our tests on 74 crystals, none a known magnet or with a U, 83 quadrupole couplings lay typically 10% from the measured ones, but small ones can be far off, and in four salts with nearly degenerate d orbitals Fe's Mössbauer splittings were mostly 1.6 to 3 times too large."}, "notes": ["The gradients are for atoms at rest. Vzz is the tensor's principal value of largest size. A coupling is the size of eQVzz/h, for the isotope's tabulated quadrupole moment Q (Stone, IAEA, INDC(NDS)-0833, 2021). A site's number counts its element's sites in the structure's order.", "The gradients are those of the magnetic state, whose order, uneven filling of the orbitals or slight distortion can give a site a gradient or an asymmetry that the structure's symmetry forbids. Where it makes a site's atoms differ, the largest is given. An NQR line leaves out the hyperfine field of that order, which would split it.", "The remaining notes are on the crystal's structure and ground state.", "r²SCAN puts the magnetic metals Cr, Fe and Co too low in energy beside many of their compounds, so one that has been made can seem unstable, most of all where that element is among its competing phases.", "r²SCAN can give a metal moments that are too large, or that the real one lacks, and can choose the wrong order."], "caution": "Some of these results are doubtful; see the notes after them.", "structure": {"cell": {"a": 8.28, "c": 12.199}, "sites": [["Y", "3a", 0, 0, 0], ["Y", "3a", 0, 0, 0.3084], ["V", "3a", 0, 0, 0.5661], ["Co", "3a", 0, 0, 0.7521], ["Co", "9b", 0.1647, 0.8353, 0.8317], ["Co", "9b", 0.1676, 0.8324, 0.1476], ["Co", "9b", 0.1675, 0.8325, 0.4905], ["Co", "18c", 0.0363, 0.3702, 0.3257]], "relaxed_in": "r²SCAN", "starting_structure": "a guess, made by putting other elements into another crystal's structure, and relaxing or resizing it with learned potentials"}, "values": {"sites": {"Y1": {"Vzz_1e21_V_per_m2": 4.31, "asymmetry": 0.0}, "Y2": {"Vzz_1e21_V_per_m2": 4.82, "asymmetry": 0.0}, "V": {"Vzz_1e21_V_per_m2": 4.44, "asymmetry": 0.0, "Vzz_axis": "along c (towards a neighbouring Co)", "isotope": "51V", "quadrupole_coupling_size_MHz": 5.59, "highest_NQR_line_MHz": 1.2}, "Co1": {"Vzz_1e21_V_per_m2": 8.3, "asymmetry": 0.0, "isotope": "59Co", "quadrupole_coupling_size_MHz": 84.3, "highest_NQR_line_MHz": 18.1}, "Co2": {"Vzz_1e21_V_per_m2": -6.43, "asymmetry": 0.87, "isotope": "59Co", "quadrupole_coupling_size_MHz": 65.3, "highest_NQR_line_MHz": 12.9}, "Co3": {"Vzz_1e21_V_per_m2": -5.79, "asymmetry": 0.78, "isotope": "59Co", "quadrupole_coupling_size_MHz": 58.8, "highest_NQR_line_MHz": 11.8}, "Co4": {"Vzz_1e21_V_per_m2": 7.08, "asymmetry": 0.72, "isotope": "59Co", "quadrupole_coupling_size_MHz": 71.9, "highest_NQR_line_MHz": 14.6}, "Co5": {"Vzz_1e21_V_per_m2": 2.26, "asymmetry": 0.82, "isotope": "59Co", "quadrupole_coupling_size_MHz": 23.0, "highest_NQR_line_MHz": 4.56}}}, "ground_state": {"method": "r²SCAN", "program": "dft", "energy_above_hull_meV_per_atom": 10, "magnetic_order": "ferrimagnetic"}, "notes_on_the_results": {"notes": ["By Löwdin's projections, V's d orbitals hold 3.95 electrons, and dxy + dx²−y² − (dxz + dyz)/2 − dz² is +0.08, with z along the axis of Vzz. These counts move charge from anions to cations, so they compare only between sites with like neighbours, and to about 0.03 electron. A positive imbalance makes Vzz more positive, but uneven p orbitals, which aren't counted, often outweigh it.", "At Y1, Y2, Co1, Co2, Co3, Co4 and Co5, a coarser mesh of k-points may change the gradient by up to a quarter, or by 0.04 × 10²¹ V/m² where it is small.", "Where the asymmetry is near 1, Vzz's sign and axis say little."]}, "run_times": {"this_property": ["r²SCAN single point with electric field gradients, 2 runs (19 atoms, spin-polarised): 4.3 min (400 k-points) and 9.1 min (864 k-points) on 16 vCPUs (Intel Xeon).", "r²SCAN single point (19 atoms, 400 k-points, spin-polarised): 4.1 min on 16 vCPUs (Intel Xeon).", "Together these used 4.7 vCPU-hours."]}}